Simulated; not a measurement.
{"formula": "Ca2IrSi", "space_group": "R3m", "property": "plasma frequency and Fermi velocity", "method": {"name": "r²SCAN+rVV10", "program": "The DFT code and BoltzTraP2 26.3.1", "known_error": "In our tests on 28 metals, its plasma frequencies missed the measured ones by 13% in the median and were mostly too high, most of all in the magnets Fe and FeSn, at 1.7 and 2.6 times the measured."}, "notes": ["BoltzTraP2 interpolated the bands from 564 irreducible k-points. The sums over the Fermi surface are at 300 K, without spin–orbit coupling. The plasma frequency is Drude's, unscreened. All electrons are taken to have one mean free path λ, which isn't calculated. Correlations that make electrons heavier are left out."], "values": {"plasma_frequency_eV": 4.4, "rms_fermi_velocity_1e5_m_per_s": 5.37, "resistivity_times_mean_free_path_1e-16_ohm_m2": 14.5, "lowest_plasma_frequency_eV": 2.92, "highest_plasma_frequency_eV": 4.98, "resistivity_times_mean_free_path_along_best_axis_1e-16_ohm_m2": 11.8, "resistivity_times_mean_free_path_along_worst_axis_1e-16_ohm_m2": 26.8}, "structure": {"cell": {"a": 4.072, "c": 22.945}, "sites": [["Ca", "3a", 0, 0, 0], ["Ca", "3a", 0, 0, 0.1734], ["Ir", "3a", 0, 0, 0.4198], ["Si", "3a", 0, 0, 0.7534]], "relaxed_in": "r²SCAN+rVV10", "starting_structure": "a calculated one from the Alexandria database"}, "ground_state": {"method": "r²SCAN+rVV10", "program": "dft", "energy_above_hull_meV_per_atom": 61, "magnetic_order": "none"}, "notes_on_the_results": {"notes": ["The plasma frequency is 4.98 eV in the ab plane and 2.92 along c, with a root mean square of 4.40. On their own k-mesh, these sums have 0.71 states per eV and atom at the Fermi level.", "The resistivity times λ is 11.8 × 10⁻¹⁶ Ω m² in the ab plane and 26.8 along c, with a harmonic mean of 14.5."]}, "run_times": {"this_property": ["r²SCAN+rVV10 single point with band energies, 2 runs (4 atoms, 400 k-points): 22 s (bands at 80 k-points) and 26 s (bands at 213 k-points) on 4 vCPUs (AMD EPYC).", "r²SCAN+rVV10 single point with band energies, 3 runs (4 atoms, 400 k-points): from 10 s (bands at 564 k-points) to 13 s (bands at 320 k-points) on 16 vCPUs (AMD EPYC), summing to 35 s.", "BoltzTraP2, band interpolation and Boltzmann transport, 3 runs (4 atoms, 3 bands): from 8 s (80 irreducible k-points) to 8 s (564 irreducible k-points) on 4 vCPUs (AMD EPYC), summing to 24 s.", "Together these used 14 vCPU-minutes."]}}